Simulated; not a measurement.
{"formula": "BaCa2Ag9", "space_group": "R-3m", "property": "plasma frequency and Fermi velocity", "method": {"name": "r²SCAN", "program": "The DFT code and BoltzTraP2 26.3.1", "known_error": "In our tests on 28 metals, its plasma frequencies missed the measured ones by 13% in the median and were mostly too high, most of all in the magnets Fe and FeSn, at 1.7 and 2.6 times the measured."}, "notes": ["BoltzTraP2 interpolated the bands from 1513 irreducible k-points. The sums over the Fermi surface are at 300 K, without spin–orbit coupling. The plasma frequency is Drude's, unscreened. All electrons are taken to have one mean free path λ, which isn't calculated. Correlations that make electrons heavier are left out."], "values": {"plasma_frequency_eV": 3.86, "rms_fermi_velocity_1e5_m_per_s": 5.88, "resistivity_times_mean_free_path_1e-16_ohm_m2": 22.3, "lowest_plasma_frequency_eV": 3.52, "highest_plasma_frequency_eV": 4.46, "resistivity_times_mean_free_path_along_best_axis_1e-16_ohm_m2": 18.2, "resistivity_times_mean_free_path_along_worst_axis_1e-16_ohm_m2": 25.2}, "structure": {"cell": {"a": 5.781, "c": 27.7}, "sites": [["Ba", "3a", 0, 0, 0], ["Ca", "6c", 0, 0, 0.1446], ["Ag", "3b", 0, 0, 0.5], ["Ag", "6c", 0, 0, 0.3328], ["Ag", "18h", 0.1657, 0.8343, 0.2483]], "relaxed_in": "r²SCAN", "starting_structure": "a calculated one from the Alexandria database"}, "ground_state": {"method": "r²SCAN", "program": "dft", "energy_above_hull_meV_per_atom": 16, "magnetic_order": "none"}, "notes_on_the_results": {"notes": ["The plasma frequency is 3.52 eV in the ab plane and 4.46 along c, with a root mean square of 3.86. On their own k-mesh, these sums have 0.37 states per eV and atom at the Fermi level.", "The resistivity times λ is 25.2 × 10⁻¹⁶ Ω m² in the ab plane and 18.2 along c, with a harmonic mean of 22.3."]}, "run_times": {"this_property": ["r²SCAN single point with band energies (12 atoms, 196 k-points, bands at 35 k-points): 20 s on 4 vCPUs (AMD EPYC).", "r²SCAN single point with band energies, 10 runs (12 atoms, 196 k-points): from 17 s (bands at 98 k-points) to 42 s (bands at 320 k-points) on 16 vCPUs, summing to 4.8 min.", "BoltzTraP2, band interpolation and Boltzmann transport, 5 runs (12 atoms, 9 bands): from 6 s (35 irreducible k-points) to 19 s (1,513 irreducible k-points) on 4 vCPUs (Intel Xeon), summing to 49 s.", "Together these used 81 vCPU-minutes."]}}